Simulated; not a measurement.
{"formula": "Ba3V2O8", "space_group": "R-3m", "property": "relaxed structure and ground state", "method": {"name": "r²SCAN+D4", "program": "dft", "in_general": "The crystal is relaxed with density functional theory in a plane-wave PAW code, using r²SCAN+D4, with spin. That is r²SCAN, a meta-GGA functional, with the D4 correction for dispersion forces. DFT starts from a learned potential's guess (PET-MAD or PET-OMat) where that lies near the starting structure, and from the starting structure too where the guess goes far. A few collinear magnetic orders are tried wherever a moment survives, and the relaxation keeps the starting symmetry unless such an order lowers it. All this is at 0 K, for perfectly ordered crystals, without zero-point energy, spin–orbit coupling or a Hubbard U. D4 adds an attraction between pairs of atoms, whose strength goes by their elements, their numbers of neighbours and their estimated charges, and a term for triples. For many elements the pairs' strength can change abruptly with the number of neighbours, which put steps of up to 40 meV per atom in the energies of their measured crystals as we scaled the cells. Such steps turned up with Be, Na, Mg, K, Ca, Cr, Mn, Fe, Co, Ni, Rb, Sr, Tc, Ru, Pd, In, Sn, Cs, Ba, Eu, Re, Os, Tl and Pb, though seldom with some of them. Smaller ones, of up to about 7 meV per atom, also turned up with some of the other elements, most often Mo and W."}, "notes": ["The dispersion term of r²SCAN+D4 can change abruptly with an atom's number of neighbours. As we scaled measured crystals' cells, this put steps of up to 10 meV per atom in the energies of some with Ba. We didn't check this crystal or its elements' references for such a step. One could make its cell and energy wrong."], "values": {"volume_Å3_per_atom": 15.75, "density_g_per_cm3": 5.2, "formation_energy_eV_per_atom": -3.186, "band_gap_eV": 4.2, "least_direct_gap_eV": 4.36, "magnetic_order": "none"}, "structure": {"cell": {"a": 5.772, "c": 21.295}, "sites": [["Ba", "3a", 0, 0, 0], ["Ba", "6c", 0, 0, 0.205], ["V", "6c", 0, 0, 0.4071], ["O", "6c", 0, 0, 0.3275], ["O", "18h", 0.1613, 0.8387, 0.5656]], "relaxed_in": "r²SCAN+D4", "starting_structure": "a measured one from the Crystallography Open Database", "before_relaxation": {"space_group": "R-3m", "cell": {"a": 5.773, "c": 21.339}, "sites": [["Ba", "3a", 0, 0, 0], ["Ba", "6c", 0, 0, 0.2051], ["V", "6c", 0, 0, 0.4073], ["O", "6c", 0, 0, 0.3282], ["O", "18h", 0.1616, 0.8384, 0.5655]]}}, "measured": ["Measured at an unlisted temperature: a = 5.773 Å and c = 21.339 Å (Solid State Sciences 10, 370, 2008; COD 9017819). The relaxed volume is 0.2% smaller. In the measured cell, the relaxed fractional coordinates put every atom within 0.02 Å of its measured place."], "notes_on_the_results": {"notes": ["Relaxed Ba₃V₂O₈: space group R-3m, 13 atoms in the primitive cell, 15.75 Å³ per atom, 5.20 g/cm³", "Neighbours: Ba1 has 12 O (6 at 2.75 and 6 at 3.33 Å). Ba2 has 10 O (1 at 2.61, 3 at 2.80 and 6 at 2.94 Å). V has 4 O (1 at 1.70 and 3 at 1.71 Å) [VO₄ tetrahedron]. O1 has 1 V at 1.70 Å and 4 Ba (1 at 2.61 and 3 at 3.33 Å). O2 has 1 V at 1.71 Å and 4 Ba (1 at 2.75, 1 at 2.80 and 2 at 2.94 Å). The shortest Ba–V distance is 3.53 Å, Ba–Ba 3.71 Å and V–V 3.95 Å.", "Formation energy: −3.186 eV per atom, from bcc Ba (space group Im-3m), bcc V (space group Im-3m) and O₂ molecules.", "Magnetism: no moments survive from a start with parallel spins.", "Band gap (r²SCAN+D4): 4.20 eV, indirect, from the zone-boundary point k = (0, 0, 1.5) to the zone-boundary point k = (0.5, 0, 0.5). The least direct gap is 4.36 eV, at the zone-boundary point k = (0.5, 0, 0.5). Here k is in the reciprocal axes of the conventional cell."]}, "run_times": {"this_calculation": ["r²SCAN+D4 single point, 2 runs (13 atoms): 8 s (50 k-points, spin-polarised) and 9 s (196 k-points) on 4 vCPUs (AMD EPYC).", "r²SCAN+D4 relaxation (13 atoms, 50 k-points, 6 steps): 11 s on 4 vCPUs (AMD EPYC).", "r²SCAN+D4 single point with band energies, 3 runs (13 atoms, 4×4×4 k-mesh): from 10 s (bands at 29 k-points) to 12 s (bands at 49 k-points) on 4 vCPUs (AMD EPYC), summing to 33 s.", "Together these used 4.1 vCPU-minutes."]}}